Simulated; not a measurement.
{"formula": "NpBeP", "space_group": "P6_3/mmc", "property": "orbital make-up of the electronic states", "method": {"name": "r²SCAN, with Löwdin's projections of the states", "program": "our DFT code", "known_error": "In our tests on 61 crystals, our DFT code and VASP agreed within 0.05 eV on a centre and 1 point on a share nine times in ten, but another choice of orbitals often changes a share by 10 to 60% of itself, and typically moves a centre by 0.1 eV, or by 0.3 for an early metal's d and 0.7 for a metal's p."}, "notes": ["Our DFT code projects the states on free atoms' orbitals, made orthogonal by Löwdin's method, and our own script averages over energy, so counts and shares are approximate.", "A shell's centre is the mean energy of the middle 80% of its filled states, over all its element's atoms, and its marks are the means around their 10% and 90% points. Its count includes its share of the bonds, so a formally empty shell has one too.", "Energies are from the Fermi level, and states are counted down to −12 eV, or −17 for Np 6d and P 3p. A shell may have gaps between its marks, so its centre is a mean and needn't be a level. Weight in a distant band can pull a mark far out, and the centre too.", "In reality the 5f states of Np are much changed by spin–orbit coupling and by correlation, which are left out, so their figures are only a rough guide.", "Densities of states are of both spins, and are converged to about 5%, except beside narrow peaks and in dips. Those at the Fermi level are averaged over about 0.1 eV, so beside a steep edge they take in its tail.", "The rest of the states lies in shells that aren't named, such as most elements' outer s, or in no orbital, as between the atoms. Most metals' empty p shells aren't projected on, so their neighbours' counts and shares take in part of that weight.", "The d shell of Np is wide enough to take in part of the neighbours' states, so its weight in the filled states and at the Fermi level can be too high.", "The remaining notes are on the crystal's structure and ground state.", "A partly filled 5f shell has several states in r²SCAN, and a calculation can end in one that is up to 0.1 eV per atom above the lowest, with another gap and another ranking of the magnetic orders. In our tests, r²SCAN's volumes for metals with moments on uranium, plutonium or americium ran from 6% too small to 15% too large.", "The ground state's moments on neptunium are the spins alone, without the orbital moments that spin–orbit coupling brings. The real moments on neptunium, and their order, may be quite different, and in many such metals they vanish.", "DFT can miss strong correlation in the 5f bands of neptunium, so the real states at the Fermi level may be quite different.", "r²SCAN can give a metal moments that are too large, or that the real one lacks, and can choose the wrong order."], "caution": "The crystal's structure or ground state is in some doubt; see the notes after the results.", "structure": {"cell": {"a": 3.708, "c": 8.37}, "sites": [["Np", "2a", 0, 0, 0], ["Be", "2c", "1/3", "2/3", 0.25], ["P", "2d", "1/3", "2/3", 0.75]], "relaxed_in": "r²SCAN", "starting_structure": "a calculated one from the Open Quantum Materials Database"}, "values": {"filled_shells": {"Np 6d": {"electrons_per_atom": 2.5, "centre_eV": -2.98, "lower_mark_eV": null, "upper_mark_eV": -0.7}, "Np 5f": {"electrons_per_atom": 4.1, "centre_eV": -0.9, "lower_mark_eV": -1.8, "upper_mark_eV": -0.5}, "P 3p": {"electrons_per_atom": 3.4, "centre_eV": -4.4, "lower_mark_eV": -6.4, "upper_mark_eV": -2.7}}, "states_at_the_fermi_level_per_eV_per_atom": 0.34, "mean_states_per_eV_per_atom_in_ranges_from_the_fermi_level": {"−1.5 to 0 eV": 1.21, "−0.3 to 0 eV": 0.22, "0 to 0.3 eV": 0.51, "0 to 1.5 eV": 0.81}, "shares_at_the_fermi_level_percent": {"Np 5f": 51, "Np 6d": 27, "P 3p": 8, "the rest": 15}, "states_at_the_fermi_level_per_eV_per_atom_of_its_element": {"Np 6d": 0.27, "Np 5f": 0.51, "P 3p": 0.079}}, "ground_state": {"method": "r²SCAN", "program": "our DFT code", "energy_above_hull_meV_per_atom": 35, "magnetic_order": "antiferromagnetic"}, "notes_on_the_results": {"notes": ["Part of Np 6d lies far down, among the s bands, which pull its lower mark down to −9.0 eV, so that isn't given as a value.", "Within 1.5 eV of the Fermi level the density of states, per eV and atom and averaged over about 0.1 eV, is highest (2.63) at −0.95 eV. It stays above half of that from −1.28 to −0.58 eV. Within 1.5 eV of the Fermi level it is lowest (0.19) at −0.15 eV.", "The remaining notes are on the crystal's structure and ground state.", "In its magnetic order, a distortion strains the crystal by up to 0.6%, which is averaged out in the structure that is given."]}, "run_times": {"this_property": ["Our DFT code, r²SCAN single point with density of states (12 atoms, 300 k-points, 1,584-point k-mesh for the density of states, spin-polarised): 3.2 min on 16 vCPUs (Intel Xeon)."]}}